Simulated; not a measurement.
{"what": "the Cl 2p, C 1s and O 1s XPS lines at a defect", "defect": "a dangling bond on C, backed by three Si", "passivant": "Cl", "place": "1.0 Å into the 4H-SiC from interface 2, the C face, (000-1), of 4H-SiC under SiO₂", "stack": "SiO₂ on the polar faces of 4H-SiC", "series": ["XPS lines: one dangling bond's passivants (at H185, a dangling bond on C, backed by three Si) in a stack of SiO₂ on the polar faces of 4H-SiC, by the passivant", "XPS lines: Cl on the dangling bonds in a stack of SiO₂ on the polar faces of 4H-SiC"], "model": "The clean cell has 282 atoms and is 11.1 × 11.1 Å in the plane. It repeats 15 Å of 4H-SiC and 11 Å of amorphous SiO₂, with no vacuum. In the plane the 4H-SiC has r²SCAN's lattice constant (a = 3.078 Å). The film is one small, fully bonded network of about 2.2 g/cm³, which stands in for the glass. Interface 1 has 11 Si–O bonds to the film, with one C adatom on three Si. Interface 2 has eight C–Si and three C–O bonds to the film. The cell is one of 48 networks that were annealed by switching bonds under a model of springs, with eight H atoms on chosen sorts of site. The learned potential PET-MAD relaxed the lowest, and r²SCAN chose among eight for a low energy, a clean gap, a small field in the channel and a usual density. The cell was aged until 47 anneals and pushes with PET-MAD proposed nothing that r²SCAN put 0.01 eV lower. r²SCAN then relaxed its atoms and its period. A real interface has many local structures, and this is only one.", "method": "XPS binding energies by ΔSCF in VASP 6.6.1, with plane waves to 420 eV and PAW potentials, in the screened hybrid HSE06, the meta-GGA r²SCAN and the GGA PBEsol, each self-consistent. A binding energy is the total energy with one core electron taken from one atom, less the ground state's, with the atoms held. The valence electrons relax about the hole. The hole is spherical and has no spin, and the other core electrons are frozen, so there are no multiplets, spin–orbit splittings, satellites or widths. The structures were relaxed beforehand in our DFT code's HSE06. The runs have the one k-point (¼, ¼, ¼). The electron leaves the cell, and the hole's periodic images are removed by this study's own solution of Komsa and Pasquarello's model, with the layers' calculated optical permittivities. That leaves a lone hole at its nearest interface, with the thick layer on each side going on for ever, and with any layer of under 8.5 Å between them as it is. No layer has free carriers. The defect has the lowest form that a search found near its site, from starts that were built by rule or proposed by learned potentials. It's named as it was built, and its bonds show what it became. Only a few of the added and near atoms have a hole. Most near ones were picked for a bond to an added atom or for the largest change of their potential in our DFT code, so they aren't typical. Each charge has the spin that a search for lower electronic states found in our DFT code, and keeps it with the hole. Of the charges that stayed at the defect, those given are up to three that HSE06 has lowest as the Fermi level crosses the gap of 4H-SiC, with the one at its top, and the neutral one of a bare O vacancy. None under −4 was tried, and those over +4 only for some impurities and added protons. The defect's own images are removed by that model too, with static permittivities, and its cell is lined up with the clean stack at the far atoms. The PAW files are C, Cl_GW, H, O and Si_GW. VASP's warning from BRMIX comes once, as a charged cell's run starts from neutral atoms' densities, and is harmless there. Where mixing didn't settle, a run went on by direct minimisation, and any error from FEXCP is that first try's.", "known_errors": "Against measurements, this study's HSE06 values (r²SCAN's at metals) were off on average by 0.32 eV (28.4%) in 55 shifts of atoms at interfaces or defects (with the right sign in 50 of the 51 of 0.3 eV or more), 0.33 eV (12.1%) in 16 shifts between layers (with the right sign in 16 of the 16 of 0.3 eV or more) and 0.42 eV (42% of a typical shift of 1 eV) in 38 lines counted from another element's or from a metal's Fermi level. Our marks are 25% with nine right signs in ten for each of the first two groups, and 0.5 eV for the third. By those, the first misses. Without GeO₂'s values, whose miss led us to change Ge's PAW file, the first group was 0.29 eV (26.6%) off, and the first misses. 49 more measured values have no calculated one. A measured peak's assignment to a bonding is itself often inferred, and some were measured on another shell, as Ga's and Ge's 3d. Of the shifts in the first two groups, O's 12 were 0.50 eV (32.1%) off. As a test of the frozen core, HSE06's shifts between gas molecules were set against all-electron ΔSCF in PySCF: Cl 2p was, on average over 2 shifts, 0.04 eV (4%) too large; C 1s was, on average over 6 shifts, 0.09 eV (2%) off, mostly too large; O 1s was, on average over 15 shifts, 0.02 eV (1%) off. In r²SCAN, a cell of twice the area moved six shifts in three clean stacks by up to 0.04 eV (4% of a shift of 1 eV), and a 4 × 4 mesh of k-points by up to 0.01. A shift between two layers includes this model's interface dipole. Its error can only be judged from the band offsets, which have the functional's own error too. In our DFT code's HSE06 its barrier for holes from 4H-SiC into amorphous SiO₂, at its (0001) face, is 0.64 eV (23%) under the median of 4 laboratories' measurements, which span 1.1 eV. Over this study's defects the size checks average 0.02, 0.03 and 0.07 eV at charges 0, ±1 and ±2 (about 9, 3 and 6% of the initial-state changes), though far-reaching forms have none. At ±3 and ±4, where few have one, the correction for the defect's images averages 0.4 eV (25%). No higher charge has one, so those are the least sure. ", "conventions": "A shift is positive where the binding energy is higher, and counts from a layer's mean line in the clean stack: C 1s from that of the 4H-SiC and O 1s from that of the amorphous SiO₂. A mean line is that of the layer's regular inner atoms, with their mean initial state and the mean screening of up to three of them. A shift's initial-state part is that of the core's Kohn–Sham level in the ground state, and its final-state part is the rest, which comes from how the hole is screened. Each binding energy is calculated as a difference from the same line in a gas, and put on an absolute scale by the measured Cl 2p₃/₂ at 207.22 eV in HCl (as given in Jolly, Lawrence Berkeley Laboratory report LBL-2565, 1974, on an old scale that is probably about 0.2 eV low), C 1s at 290.91 eV in CH₄ (as given in Huang, J. Chem. Theory Comput., 20, 7990, 2024) and O 1s at 539.9 eV in H₂O (as given in Huang, J. Chem. Theory Comput., 20, 7990, 2024). A shift uses no measured value. The valence edge of 4H-SiC is its bulk's, at the layer's middle in the clean stack, in each functional's own bands, and a crystal's includes spin–orbit coupling. Its distance from this cell's last filled level is our DFT code's, with r²SCAN's for PBEsol. A measurement from the Fermi level is higher by that level's height over the edge. An IAO charge is an atom's charge in our DFT code's intrinsic atomic orbitals, in HSE06, without the hole. Atoms keep their numbers in the clean stack. A depth counts from the plane that divides two layers, which an interface's own atoms can lie on either side of. Interface 1 is the Si face, (0001), of 4H-SiC under SiO₂. Interface 2 is the C face, (000-1), of 4H-SiC under SiO₂. Added atoms follow the last. A change is an atom's binding energy with the defect, less its own in the clean stack. Places in Å count from the defect's centre, with z across the layers.", "mean_lines_of_the_clean_stack": [{"line": "C 1s", "layer": "4H-SiC", "inner_atoms": 60, "of_which_a_hole_counts_in_the_mean": 1, "shift_eV": "the zero", "C 1s binding energy from the valence edge of 4H-SiC, eV": {"HSE06": 281.51, "r²SCAN": 281.81, "PBEsol": 282.26}, "standard_deviation_of_their_initial_state_shifts_in_PBEsol_eV": 0.1, "slope_of_the_layer's_initial_state_shifts_along_z_in_PBEsol_eV_per_nm": -0.16, "part of the line that is screening by the other layers, in the continuum model, eV": 0.04}, {"line": "O 1s", "layer": "amorphous SiO₂", "inner_atoms": 29, "of_which_a_hole_counts_in_the_mean": 3, "shift_eV": "the zero", "O 1s binding energy from the valence edge of 4H-SiC, eV": {"HSE06": 530.75, "r²SCAN": 531.24, "PBEsol": 531.48}, "standard_deviation_of_their_initial_state_shifts_in_PBEsol_eV": 0.14, "slope_of_the_layer's_initial_state_shifts_along_z_in_PBEsol_eV_per_nm": 0.25, "part of the line that is screening by the other layers, in the continuum model, eV": -0.17}], "the_same_atoms_in_the_clean_stack": [{"atom": "C4", "place": "0.8 Å into the 4H-SiC from interface 2", "bonds_angstrom": {"H185": 1.095, "Si18": 1.864, "Si30": 1.865, "Si21": 1.871}, "iao_charge": -0.99, "C 1s shift, eV": {"HSE06": 0.27, "r²SCAN": 0.31, "PBEsol": 0.23}, "parts_of_PBEsol's_shift_eV": {"initial_state": -0.17, "final_state": 0.4}}, {"atom": "O273", "place": "1.9 Å into the amorphous SiO₂ from interface 2", "bonds_angstrom": {"Si209": 1.616, "Si208": 1.623}, "bond_angles_degrees": [154], "iao_charge": -0.91, "O 1s shift, eV": {"HSE06": -0.21, "r²SCAN": -0.2, "PBEsol": -0.2}, "parts_of_PBEsol's_shift_eV": {"initial_state": 0.19, "final_state": -0.39}}], "with_the_defect": [{"charge": "0", "net_spin_moment_mu_B": 0, "Fermi levels at which our DFT code's HSE06 has it lowest of the charges that stayed at the defect, in eV over the valence edge of 4H-SiC where that layer comes nearest, in a gap of 3.13 eV": [0.0, 3.13], "place": "0.1 Å into the 4H-SiC from interface 2", "new_bonds_angstrom": {"C4–Cl283": 1.77}, "atoms_with_a_hole": [{"atom": "Cl283", "which": "added", "place": "0.8 Å into the amorphous SiO₂ from interface 2", "bonds_angstrom": {"C4": 1.773}, "iao_charge": 0.03, "Cl 2p₃/₂ binding energy from the valence edge of 4H-SiC, eV": {"HSE06": 198.02, "r²SCAN": 198.41, "PBEsol": 198.66}}, {"atom": "C4", "which": "bonded to the added Cl", "place": "1.0 Å into the 4H-SiC from interface 2", "bonds_angstrom": {"Cl283": 1.773, "Si18": 1.866, "Si30": 1.871, "Si21": 1.875}, "iao_charge": -0.8, "C 1s shift, eV": {"HSE06": 1.46, "r²SCAN": 1.45, "PBEsol": 1.36}, "parts_of_PBEsol's_shift_eV": {"initial_state": 1.12, "final_state": 0.24}, "change_eV": {"HSE06": 1.19, "r²SCAN": 1.14, "PBEsol": 1.12}, "parts_of_PBEsol's_change_eV": {"initial_state": 1.28, "final_state": -0.16}}, {"atom": "O273", "which": "3.3 Å from the defect's centre", "place": "2.2 Å into the amorphous SiO₂ from interface 2", "bonds_angstrom": {"Si209": 1.609, "Si208": 1.624}, "bond_angles_degrees": [157], "iao_charge": -0.91, "O 1s shift, eV": {"HSE06": -0.48, "r²SCAN": -0.48, "PBEsol": -0.45}, "parts_of_PBEsol's_shift_eV": {"initial_state": -0.03, "final_state": -0.42}, "change_eV": {"HSE06": -0.27, "r²SCAN": -0.28, "PBEsol": -0.26}, "parts_of_PBEsol's_change_eV": {"initial_state": -0.23, "final_state": -0.03}}], "near_atoms_angstrom": {"Cl283": [-0.02, -0.06, -0.88], "C4": [0.02, 0.06, 0.88], "Si18": [-0.4, -1.68, 1.41], "Si21": [1.77, 0.59, 1.31], "Si30": [-1.3, 1.3, 1.36], "O271": [-1.97, -2.23, -0.69], "C14": [-2.07, -2.17, 0.74], "C8": [3.0, -0.61, 0.53], "O282": [-1.88, 1.76, -1.78], "C15": [-2.97, 0.81, 0.63], "C1": [-0.83, 2.98, 0.7], "O251": [0.64, 2.6, -1.76], "Si198": [-0.84, 2.87, -1.17], "O273": [2.11, -1.13, -2.27], "O261": [-0.37, -2.16, -2.86], "C36": [1.75, 0.56, 3.18], "C33": [-0.39, -1.68, 3.25], "C45": [-1.26, 1.29, 3.22], "Si208": [0.97, -1.38, -3.39]}, "PBEsol's initial-state changes of the near atoms' lines, with no hole, eV": {"C4 1s": 1.28, "Si18 2p": 0.09, "Si21 2p": 0.09, "Si30 2p": 0.07, "O271 1s": -0.17, "C14 1s": 0.08, "C8 1s": 0.17, "O282 1s": -0.19, "C15 1s": 0.12, "C1 1s": 0.07, "O251 1s": -0.17, "Si198 2p": -0.15, "O273 1s": -0.23, "O261 1s": -0.03, "C36 1s": 0.05, "C33 1s": 0.05, "C45 1s": 0.04, "Si208 2p": 0.03}}], "agreement_of_the_functionals_on_the_changes": {"margin": 0.1, "all methods": {"on_each_atom's_sign": {"agree": 2, "disagree": 0}, "on_each_pair's_order": {"agree": 1, "disagree": 0}}, "r²SCAN against HSE06": {"on_each_atom's_sign": {"agree": 2, "disagree": 0}, "on_each_pair's_order": {"agree": 1, "disagree": 0}, "mean_difference": -0.03, "mean_absolute_difference_as_percent_of_the_mean_size": 4.1, "mean_absolute_difference_in_changes_between_atoms_as_percent_of_their_mean_size": 2.7}, "PBEsol against HSE06": {"on_each_atom's_sign": {"agree": 2, "disagree": 0}, "on_each_pair's_order": {"agree": 1, "disagree": 0}, "mean_difference": -0.03, "mean_absolute_difference_as_percent_of_the_mean_size": 5.5, "mean_absolute_difference_in_changes_between_atoms_as_percent_of_their_mean_size": 5.5}}, "median minutes for one hole on 32 CPUs, with each functional starting from the last one's orbitals": {"PBEsol": 2.8, "r²SCAN": 3.4, "HSE06": 16.2}, "run_times": ["single points of the ground state in VASP, in PBEsol, then r²SCAN, then HSE06, 2 runs (282 atoms): 1,246 to 1,439 s each on 32 vCPUs (AMD EPYC, Intel Xeon).", "single points with a core hole in VASP, in PBEsol, then r²SCAN, then HSE06, 9 runs (282 atoms): 1,084 to 2,073 s each on 32 vCPUs (AMD EPYC, Intel Xeon)."]}